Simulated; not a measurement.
{"material": "amorphous SiO₂/largely crystalline HfO₂ with an oxide layer of 75% Mg and 25% Li", "family": "dipole layers between amorphous silica and largely crystalline hafnia", "design": {"dopant": "Mg", "codopant": "Li", "share": 25}, "added_cations_1e14_per_cm2": {"Li": 1.81, "Mg": 5.44}, "method": "Learned potentials made this structure. NEP89 quenched the two films, and PET-MAD relaxed them, and then, with every mass set to 25 u, melted the middle of the stack at 5000 K, held it at 3200 K for 4.5 ps, cooled it to 1400 K in 9 ps and then to 100 K, and relaxed it. r²SCAN at 500 eV (PAW, Γ point, dipole correction) then relaxed it for up to 12 steps, towards 0.12 eV/Å. Atoms tagged 0 stayed where the potentials put them, and those tagged 2 moved as one body. The undoped stacks' and crystalline oxides' values were calculated beforehand in the DFT code, with the same PAW files. A threshold shift is the vacuum step of a blank, which is the same stack with a layer of HfO₂, less this stack's.", "check_against_measurements": "This method missed its check: for six elements, differences between mean shifts were 0.32 V off, where 0.25 was allowed and predicting no change gives 0.44. That supports a large change's direction, and not its size. The other quantities are unchecked. No measured shift was compared for Li.", "limits": "There is no silicon channel, gate metal or fixed charge, and the layer was put at the interface by hand. The potentials have no explicit long-range electrostatics. PET-MAD's energies favour large dipoles more than r²SCAN's do, so it probably exaggerates differences between layers. The slab's free faces can set its gap. The melt's height is fixed by an assumed volume for each oxide, which the added thickness mostly repeats.", "note": "This is one small glass. Its step scatters from glass to glass by 0.6 to 1.2 V, depending on the layer, so only the mean of many is a prediction. A state's shares are as the DFT code divides it among the atoms, and another division would give other shares.", "zero_of_the_shifts": "The blank only adds HfO₂ to HfO₂, which should shift nothing, yet its vacuum step lies 0.26 ± 0.05 V from that of the stack with no layer, for an unknown cause. So the zero of these shifts is unsure by about that much, and those from the blank were mostly more negative than the measured ones.", "threshold_shift_of_all_cells_V": {"mean": -0.521, "standard_error": 0.086, "cells": 126, "mean_from_the_stack_with_no_layer": -0.262}, "r2SCAN": {"vacuum_step_hafnia_less_silica_eV": -0.733, "slab_gap_eV": 3.834, "highest_filled_state_shares": {"Si": 0.05, "O": 0.93, "Hf": 0.0, "Mg": 0.0, "Li": 0.02}, "lowest_empty_state_shares": {"Si": 0.06, "O": 0.54, "Hf": 0.32, "Mg": 0.04, "Li": 0.04}, "threshold_shift_V": -0.508, "largest_force_left_eV_per_angstrom": 0.088, "dopants": {"Li": {"effective_coordination_number": 2.88, "oxygen_bond_angstrom": 1.864, "share_of_its_oxygens_on_Si": 0.67, "share_of_its_oxygens_on_Hf": 0.5}, "Mg": {"effective_coordination_number": 3.94, "oxygen_bond_angstrom": 1.974, "share_of_its_oxygens_on_Si": 0.45, "share_of_its_oxygens_on_Hf": 0.8}}, "Si_O_Si_bridges": 40, "oxygens_on_one_Si": 16, "O_O_bonds": 0}, "structure_from_the_learned_potentials": {"cell_angstrom": [10.5, 10.5, 28.0], "elements": "Si Si O O O O Si Si O Si Si Si O O Si O O O O O Si Si Si O Si Si O O Si Si O Si O O O O O Si Si O O O O O O O O O O O Si O Si O O O Si O O O Si O O O O O O O O Si Si O O O O O Hf Hf Hf O O O Hf O O O O O Hf O Hf O Hf O O O O Hf O O Hf O Hf Hf Hf O O Hf Hf O Hf O O O O O Hf O O O O O Hf Hf Hf O Hf O Hf O O O O O O Hf O O O O O Hf O Hf Mg O Mg O O Mg O O Li Li O Mg O Mg Mg", "tags": "111011101000100000101010100111110001000011100110010010100101111001100101112111111212122221212121122212221112112222121112212121122211112222221121111111111111111", "positions_angstrom": [[2.352, 0.135, 12.559], [8.285, 0.922, 9.273], [1.888, 5.755, 9.603], [2.651, 1.291, 7.255], [5.492, 0.89, 16.453], [9.057, 1.779, 13.017], [6.612, 9.872, 14.205], [8.625, 1.405, 6.146], [8.372, 7.341, 12.559], [2.862, 2.906, 7.186], [1.826, 6.92, 8.538], [10.411, 3.842, 6.096], [6.505, 0.987, 14.049], [6.499, 3.457, 7.419], [7.624, 4.631, 7.463], [4.256, 3.054, 6.264], [7.015, 5.874, 6.639], [8.949, 10.359, 5.723], [6.787, 9.296, 12.655], [7.37, 8.236, 5.597], [10.252, 1.164, 13.869], [3.783, 0.12, 7.293], [2.872, 4.524, 9.922], [3.461, 9.398, 6.261], [7.087, 7.967, 11.814], [7.291, 8.768, 8.804], [8.755, 1.414, 7.789], [9.879, 3.637, 10.699], [7.724, 5.561, 15.334], [8.235, 3.875, 10.275], [9.122, 5.692, 14.338], [4.246, 6.645, 11.317], [2.096, 7.242, 5.392], [6.136, 8.044, 7.913], [7.091, 1.838, 5.659], [3.227, 6.331, 12.513], [9.135, 4.276, 7.009], [0.604, 6.722, 5.88], [6.324, 7.329, 6.45], [3.176, 3.6, 8.644], [0.838, 4.26, 13.296], [3.594, 1.077, 12.938], [7.689, 2.338, 10.007], [7.843, 4.937, 9.027], [9.776, 2.42, 5.514], [7.386, 8.061, 10.253], [1.649, 8.351, 9.281], [1.421, 3.504, 6.679], [3.222, 7.095, 7.715], [6.446, 6.108, 14.538], [3.409, 7.758, 6.237], [8.639, 8.682, 7.844], [9.697, 6.628, 13.081], [4.869, 7.239, 5.728], [0.913, 0.915, 12.699], [10.0, 7.893, 5.614], [8.78, 8.806, 6.196], [2.435, 10.076, 11.057], [7.026, 10.352, 9.051], [7.56, 4.266, 11.667], [0.482, 4.367, 11.683], [5.802, 6.854, 11.917], [1.953, 3.845, 11.089], [5.224, 0.85, 7.068], [3.758, 9.966, 8.754], [10.362, 5.901, 11.77], [4.26, 5.217, 10.477], [0.204, 5.249, 5.259], [0.657, 6.54, 7.497], [2.949, 9.13, 9.875], [5.748, 2.313, 6.547], [9.407, 0.325, 10.169], [0.095, 0.616, 17.445], [6.364, 2.469, 19.108], [7.874, 2.473, 22.736], [7.938, 3.929, 15.456], [9.137, 9.813, 16.599], [4.747, 3.845, 18.57], [4.234, 8.11, 18.755], [1.274, 9.57, 19.148], [3.956, 2.423, 15.09], [2.624, 5.978, 22.729], [0.448, 7.871, 18.469], [10.316, 2.476, 22.678], [9.929, 3.456, 17.502], [7.876, 5.972, 22.731], [2.618, 9.477, 22.733], [10.27, 7.728, 20.722], [9.021, 7.725, 22.308], [0.478, 7.391, 13.769], [6.434, 9.473, 21.208], [0.207, 8.42, 16.553], [9.022, 0.722, 22.31], [2.553, 7.571, 17.947], [7.547, 4.219, 20.919], [5.806, 3.423, 13.497], [5.394, 7.664, 17.191], [3.768, 0.724, 22.308], [5.02, 0.723, 20.724], [7.549, 0.72, 20.922], [10.099, 3.924, 15.544], [5.021, 7.722, 20.722], [3.768, 7.726, 22.305], [3.77, 4.225, 22.31], [9.582, 1.769, 18.583], [3.883, 1.989, 18.413], [6.288, 9.26, 19.048], [1.185, 5.978, 21.202], [7.171, 7.426, 18.173], [6.24, 5.989, 19.131], [6.434, 5.972, 21.207], [7.548, 7.724, 20.92], [5.02, 4.223, 20.725], [10.272, 0.724, 20.723], [2.486, 9.577, 13.782], [10.317, 5.977, 22.676], [5.872, 2.729, 15.411], [3.295, 6.617, 15.226], [1.126, 5.183, 15.796], [2.298, 7.728, 20.914], [2.299, 0.727, 20.917], [3.879, 9.996, 18.569], [6.433, 2.47, 21.209], [3.885, 0.421, 14.96], [1.182, 9.477, 21.203], [1.14, 2.284, 19.093], [5.658, 0.709, 18.422], [10.312, 9.477, 22.678], [1.185, 2.476, 21.205], [2.623, 2.477, 22.734], [7.988, 6.348, 16.696], [8.912, 8.494, 18.237], [0.748, 6.021, 19.06], [2.448, 0.089, 16.277], [5.059, 9.473, 22.676], [9.021, 4.221, 22.306], [5.065, 2.473, 22.682], [5.067, 5.977, 22.682], [7.87, 9.473, 22.741], [2.299, 4.226, 20.919], [3.005, 4.617, 18.171], [1.926, 5.993, 14.002], [10.271, 4.222, 20.72], [2.218, 0.674, 18.193], [6.33, 5.125, 12.823], [0.252, 2.218, 15.0], [1.096, 4.194, 18.615], [5.142, 9.272, 14.64], [7.642, 9.321, 15.331], [7.254, 2.311, 12.61], [5.55, 4.077, 16.808], [10.07, 10.29, 14.718], [10.089, 1.442, 11.313], [4.001, 2.822, 13.25], [3.954, 7.985, 10.489], [2.599, 5.951, 16.902], [8.068, 0.73, 17.752], [1.16, 9.154, 15.075], [5.073, 7.386, 15.272]]}, "structure_after_r2SCAN": {"cell_angstrom": [10.5, 10.5, 28.0], "elements": "Si Si O O O O Si Si O Si Si Si O O Si O O O O O Si Si Si O Si Si O O Si Si O Si O O O O O Si Si O O O O O O O O O O O Si O Si O O O Si O O O Si O O O O O O O O Si Si O O O O O Hf Hf Hf O O O Hf O O O O O Hf O Hf O Hf O O O O Hf O O Hf O Hf Hf Hf O O Hf Hf O Hf O O O O O Hf O O O O O Hf Hf Hf O Hf O Hf O O O O O O Hf O O O O O Hf O Hf Mg O Mg O O Mg O O Li Li O Mg O Mg Mg", "tags": "111011101000100000101010100111110001000011100110010010100101111001100101112111111212122221212121122212221112112222121112212121122211112222221121111111111111111", "positions_angstrom": [[2.317, 0.096, 12.509], [8.285, 0.915, 9.271], [1.882, 5.754, 9.599], [2.651, 1.291, 7.255], [5.38, 0.802, 16.361], [9.063, 1.797, 12.981], [6.559, 9.827, 14.135], [8.625, 1.405, 6.146], [8.37, 7.335, 12.523], [2.862, 2.906, 7.186], [1.826, 6.92, 8.538], [10.411, 3.842, 6.096], [6.525, 0.946, 14.013], [6.499, 3.457, 7.419], [7.624, 4.631, 7.463], [4.256, 3.054, 6.264], [7.015, 5.874, 6.639], [8.949, 10.359, 5.723], [6.756, 9.286, 12.577], [7.37, 8.236, 5.597], [10.234, 1.116, 13.825], [3.783, 0.12, 7.293], [2.865, 4.524, 9.918], [3.461, 9.398, 6.261], [7.082, 7.941, 11.78], [7.291, 8.768, 8.804], [8.755, 1.414, 7.789], [9.874, 3.612, 10.634], [7.661, 5.491, 15.254], [8.231, 3.858, 10.256], [9.075, 5.656, 14.285], [4.236, 6.643, 11.292], [2.096, 7.242, 5.392], [6.136, 8.044, 7.913], [7.091, 1.838, 5.659], [3.224, 6.296, 12.481], [9.135, 4.276, 7.009], [0.604, 6.722, 5.88], [6.324, 7.329, 6.45], [3.176, 3.6, 8.644], [0.767, 4.184, 13.25], [3.577, 1.012, 12.874], [7.674, 2.329, 9.983], [7.843, 4.937, 9.027], [9.776, 2.42, 5.514], [7.402, 8.033, 10.225], [1.63, 8.352, 9.256], [1.421, 3.504, 6.679], [3.222, 7.095, 7.715], [6.392, 6.055, 14.457], [3.409, 7.758, 6.237], [8.639, 8.682, 7.844], [9.676, 6.593, 13.045], [4.869, 7.239, 5.728], [0.89, 0.889, 12.653], [10.0, 7.893, 5.614], [8.78, 8.806, 6.196], [2.382, 10.085, 10.994], [7.026, 10.352, 9.051], [7.574, 4.248, 11.655], [0.455, 4.333, 11.643], [5.795, 6.835, 11.87], [1.942, 3.832, 11.067], [5.224, 0.85, 7.068], [3.758, 9.966, 8.754], [10.351, 5.87, 11.728], [4.262, 5.221, 10.439], [0.204, 5.249, 5.259], [0.657, 6.54, 7.497], [2.93, 9.125, 9.852], [5.748, 2.313, 6.547], [9.408, 0.308, 10.153], [-0.007, 0.515, 17.356], [6.212, 2.344, 19.023], [7.696, 2.352, 22.643], [7.862, 3.852, 15.315], [9.056, 9.709, 16.505], [4.646, 3.741, 18.477], [4.12, 7.985, 18.65], [1.123, 9.449, 19.054], [3.886, 2.368, 15.011], [2.446, 5.857, 22.637], [0.326, 7.748, 18.373], [10.137, 2.355, 22.586], [9.831, 3.357, 17.371], [7.698, 5.851, 22.638], [2.439, 9.356, 22.641], [10.091, 7.608, 20.629], [8.842, 7.604, 22.216], [0.466, 7.335, 13.729], [6.255, 9.352, 21.116], [0.116, 8.318, 16.459], [8.843, 0.601, 22.218], [2.441, 7.451, 17.859], [7.368, 4.099, 20.826], [5.742, 3.362, 13.41], [5.305, 7.594, 17.082], [3.589, 0.604, 22.216], [4.841, 0.602, 20.631], [7.371, 0.6, 20.83], [10.038, 3.839, 15.428], [4.842, 7.602, 20.629], [3.589, 7.605, 22.213], [3.592, 4.104, 22.218], [9.455, 1.682, 18.461], [3.751, 1.879, 18.296], [6.152, 9.153, 18.958], [1.006, 5.857, 21.11], [7.05, 7.326, 18.098], [6.047, 5.897, 19.029], [6.256, 5.851, 21.115], [7.37, 7.604, 20.828], [4.841, 4.103, 20.633], [10.093, 0.604, 20.63], [2.422, 9.516, 13.706], [10.138, 5.856, 22.583], [5.805, 2.654, 15.331], [3.24, 6.537, 15.169], [1.064, 5.091, 15.714], [2.119, 7.608, 20.822], [2.121, 0.607, 20.824], [3.736, 9.867, 18.485], [6.255, 2.35, 21.116], [3.796, 0.363, 14.911], [1.003, 9.357, 21.111], [1.003, 2.173, 19.006], [5.492, 0.594, 18.334], [10.134, 9.357, 22.585], [1.006, 2.356, 21.113], [2.444, 2.356, 22.642], [7.894, 6.229, 16.645], [8.794, 8.387, 18.132], [0.617, 5.895, 18.965], [2.354, -0.016, 16.202], [4.88, 9.352, 22.584], [8.843, 4.101, 22.213], [4.886, 2.352, 22.59], [4.888, 5.856, 22.589], [7.691, 9.353, 22.649], [2.12, 4.106, 20.826], [2.902, 4.502, 18.094], [1.885, 5.915, 13.948], [10.092, 4.102, 20.628], [2.081, 0.559, 18.121], [6.267, 5.068, 12.757], [0.269, 2.138, 14.969], [0.989, 4.079, 18.513], [5.077, 9.239, 14.536], [7.568, 9.205, 15.238], [7.251, 2.294, 12.594], [5.484, 3.986, 16.733], [10.004, 10.23, 14.636], [10.108, 1.432, 11.281], [3.952, 2.756, 13.178], [3.929, 7.986, 10.478], [2.521, 5.837, 16.825], [7.97, 0.64, 17.614], [1.103, 9.084, 15.016], [5.01, 7.338, 15.17]]}, "run_times": ["melt and quench of 2 cells with the learned potential PET-MAD, 64 runs (159 atoms): 2,486 to 4,878 s each on 4 vCPUs (AMD EPYC, Intel Xeon).", "r²SCAN relaxation, 127 runs (159 atoms): 87 to 1,360 s each on 16 vCPUs (AMD EPYC, Intel Xeon).", "HSE06 single point, 4 runs (159 atoms): 569 to 758 s each on 16 vCPUs (Intel Xeon)."]}